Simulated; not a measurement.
{"formula": "Y3BiO7", "space_group": "P-1", "property": "refractive index and optical absorption", "method": {"name": "r²SCAN by independent particles, moved to HSE06's gap, without excitons, local fields, phonons or spin–orbit coupling", "program": "dft", "known_error": "In our tests on 54 crystals with direct gaps over 1.2 eV, it missed the refractive index measured below the gap by 3% on average, while Abbe numbers were about a quarter too high, and absorption near the edge was often only half the measured."}, "notes": ["If p, d or f levels of Bi form a band edge, spin–orbit coupling mixes them, which can brighten a weak or forbidden transition, though not one that parity forbids, and can shrink the spread between polarisations.", "The onsets share the error of HSE06's gap. In our tests on 150 semiconductors to which it gave 1 to 4 eV, HSE06 missed the measured gap by 0.3 eV on average, and was up to about 1 eV too narrow in ionic ones.", "The remaining notes are on the crystal's structure and ground state.", "The gap in r²SCAN is typically 20 to 30% too narrow, by our tests."], "caution": "The crystal's structure or ground state is in some doubt; see the notes after the results.", "values": {"refractive_index_at_long_wavelengths": 2.05, "electronic_permittivity": 4.18, "refractive_index_at_589_nm": 2.11, "refractive_index_at_589_nm_by_polarisation": {"nearly perpendicular to the ab plane": 2.07, "at 31° from a": 2.11, "at 22° from b": 2.16}, "birefringence_at_long_wavelengths": 0.079, "birefringence_at_589_nm": 0.088, "abbe_number": 19, "onset_of_direct_absorption_at_1_per_μm_eV": 3.27, "onset_above_band_gap_eV": 0.22, "onset_of_direct_absorption_at_10_per_μm_eV": 3.64, "direct_absorption_at_589_nm_per_μm": 0, "efficiency_of_an_ideal_solar_cell_0.5_μm_thick_by_direct_absorption_percent": 2.3}, "structure": {"cell": {"a": 6.497, "b": 6.488, "c": 7.643, "alpha": 73.1, "beta": 89.69, "gamma": 81.3}, "sites": [["Y", "2i", 0.2651, 0.4768, 0.3869], ["Y", "2i", 0.271, 0.4629, 0.8827], ["Y", "2i", 0.462, 0.9944, 0.2516], ["Bi", "1a", 0, 0, 0], ["Bi", "1b", 0, 0, 0.5], ["O", "2i", 0.0672, 0.6517, 0.6206], ["O", "2i", 0.0741, 0.6708, 0.0366], ["O", "2i", 0.1209, 0.9013, 0.2754], ["O", "2i", 0.2964, 0.0712, 0.5145], ["O", "2i", 0.2996, 0.0759, 0.9517], ["O", "2i", 0.4436, 0.3515, 0.1671], ["O", "2i", 0.4545, 0.3624, 0.6555]], "relaxed_in": "r²SCAN", "starting_structure": "a guess, made by putting other elements into another crystal's structure, and relaxing or resizing it with learned potentials"}, "ground_state": {"method": "r²SCAN", "program": "dft", "energy_above_hull_meV_per_atom": 0, "magnetic_order": "none"}, "notes_on_the_results": {"notes": ["Every transition is moved up by 0.97 eV, which makes the least direct gap 3.16 eV, as in HSE06. The band gap in HSE06 is 3.05 eV, and without phonons nothing is absorbed between the two.", "The transition across r²SCAN's least direct gap, at Γ, is weak: its Kane energy 2|p|²/m is 0.31 eV, as a mean over polarisations. The first transition at that point whose mean Kane energy is 1 eV or more lies 0.29 eV higher.", "Some polarisation reaches 1 per μm at 3.17 eV, and at 3.46 eV all of them do, a spread of 0.29 eV. The first polarisation lies at 25° from b and the last at 41° from a, 78° apart.", "Up to 10 eV, the mean ε₂, smoothed, has a peak of 2.6 at 5.0 eV.", "Sunlight (AM1.5G) offers 1.6 mA/cm² above the band gap of 3.05 eV, of which a film 500 nm thick on a mirror, with no reflection at its front, absorbs 0.9 by direct transitions. With only the radiative loss of a perfect absorber with that gap, a film's efficiency would be 2.3%.", "The remaining notes are on the crystal's structure and ground state.", "Learned potentials relaxed some other structures of this formula and put them higher, and DFT didn't calculate them, so one may still be lower."]}, "run_times": {"this_property": ["HSE06 single point with band energies (22 atoms, 36 k-points, bands at 1 k-point): 32 s on 16 vCPUs (AMD EPYC).", "r²SCAN single point with independent-particle optics, 2 runs (22 atoms, 72 k-points): 20 s (1 k-point for the optics, 62 empty bands) and 4.7 min (96 empty bands) on 16 vCPUs (AMD EPYC).", "Together these used 88 vCPU-minutes."]}}